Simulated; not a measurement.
{"formula": "Sr2AgZnF8", "space_group": "P-1", "property": "band gap", "method": {"name": "HSE06, without phonons or spin–orbit coupling", "program": "dft", "known_error": "We have no test on such magnets, and in our tests on 44 magnetic insulators of 3d metals HSE06 missed the measured gap by 0.7 eV on average."}, "notes": ["The least direct gap is taken within one spin.", "Coordinates of k are in the reciprocal axes of the conventional cell.", "The remaining notes are on the crystal's structure and ground state.", "r²SCAN can choose the wrong magnetic order, or give one to a crystal that really has none."], "caution": "The crystal's structure or ground state is in some doubt; see the notes after the results.", "values": {"band_gap_eV": 3.06, "gap_type": "between opposite spins", "valence_top_at": "zone-boundary point k = (0.5, 0, 0)", "conduction_bottom_at": "zone-boundary point k = (0.5, 0.5, 0.5)", "least_direct_gap_eV": 3.71, "least_direct_gap_at": "Γ", "sizes_of_the_largest_moments_within_atomic_spheres_μB": {"Ag": 0.62}}, "structure": {"cell": {"a": 4.097, "b": 5.474, "c": 8.124, "alpha": 82.49, "beta": 88.67, "gamma": 82.14}, "sites": [["Ag", "1a", 0, 0, 0], ["Sr", "2i", 0.4995, 0.4957, 0.2561], ["Zn", "1b", 0, 0, 0.5], ["F", "2i", 0.0534, 0.2351, 0.3015], ["F", "2i", 0.0553, 0.2362, 0.7769], ["F", "2i", 0.4086, 0.7732, 0.4719], ["F", "2i", 0.4328, 0.7561, 0.9762]], "relaxed_in": "r²SCAN", "starting_structure": "a calculated one from the Alexandria database"}, "ground_state": {"method": "r²SCAN", "program": "dft", "energy_above_hull_meV_per_atom": 61, "band_gap_eV": 1.31, "magnetic_order": "ferromagnetic", "kind_of_order_is_decided_in_this_method": false}, "notes_on_the_results": {"notes": ["The valence top is in the majority spin, and the conduction bottom in the other.", "The remaining notes are on the crystal's structure and ground state.", "The magnetic order is undecided, since the lowest states are too close to rank with confidence.", "The gap depends on the order: in r²SCAN and on the same k-points, another state, with opposed spins and no net moment, has a gap that is 0.08 eV wider."]}, "run_times": {"this_property": ["HSE06 single point with band energies (12 atoms, 40 k-points, bands at 6 k-points, spin-polarised): 45 s on 16 vCPUs (AMD EPYC)."]}}